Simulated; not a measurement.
{"material": "amorphous Ti₈₃Ta₁₇ oxide", "nominal_atomic_percent": {"O": 67.59, "Ta": 5.51, "Ti": 26.9}, "how_its_cells_were_made": "The learned potential PET-MAD-S 1.6 cooled 6 melts of about 101 atoms (starting temperature 2700 to 3300 K) at 59 to 73 K/ps, with its pressure corrected to DFT's, to 45% of their starting temperature, and then to 300 K in a few ps. VASP, in r²SCAN+rVV10 without spin, then relaxed each glass's atoms and volume at 0 K. Springs kept the hot anions from pairing. So fast a quench leaves more disorder than a real glass has, and the composition may really crystallise or unmix.", "cell": "Number 3 of 5. One cell's values scatter about the glass's.", "atoms_in_the_cell": {"O": 67, "Ta": 6, "Ti": 26}, "structure": {"method": "A learned potential's quench, last relaxed in r²SCAN+rVV10 by our DFT code.", "cubic_cell_side_angstrom": 10.545, "positions_angstrom": {"O": [[3.21, 0.61, 4.29], [2.74, 0.86, 6.62], [10.02, 4.36, 7.69], [6.37, 6.9, 4.83], [2.85, 1.13, 1.69], [0.85, 1.86, 3.71], [0.08, 6.46, 2.06], [8.16, 0.57, 0.35], [4.81, 7.19, 1.87], [0.89, 7.14, 7.62], [7.1, 8.77, 8.41], [3.96, 9.31, 0.38], [1.7, 7.69, 3.54], [8.64, 0.85, 7.84], [3.35, 5.86, 7.17], [8.74, 0.82, 4.44], [1.26, 5.81, 5.48], [7.19, 3.02, 0.63], [2.65, 8.67, 6.07], [7.72, 3.16, 6.17], [5.51, 1.52, 4.39], [9.1, 8.2, 1.04], [5.85, 4.83, 2.95], [5.0, 2.67, 10.22], [5.31, 4.69, 8.38], [9.66, 2.39, 9.51], [2.91, 1.09, 9.69], [9.8, 9.05, 9.05], [6.52, 8.93, 0.57], [10.3, 2.44, 5.9], [7.4, 5.72, 10.41], [4.74, 5.25, 0.14], [1.0, 10.3, 5.02], [9.63, 2.0, 2.14], [2.51, 6.74, 9.42], [9.53, 4.43, 0.95], [10.17, 9.33, 6.55], [4.01, 3.35, 1.92], [2.07, 9.21, 8.63], [9.3, 5.8, 5.11], [8.79, 6.89, 7.39], [5.22, 1.94, 7.11], [5.03, 4.38, 5.78], [4.51, 8.08, 8.35], [8.02, 6.29, 2.55], [2.39, 5.39, 1.43], [5.43, 0.79, 1.77], [7.93, 9.08, 5.63], [1.3, 2.88, 1.08], [7.38, 3.41, 8.57], [4.44, 9.0, 3.66], [0.58, 0.36, 0.24], [6.94, 9.26, 3.0], [8.19, 3.75, 3.7], [10.12, 6.35, 9.97], [9.9, 8.1, 3.96], [2.62, 3.86, 9.46], [1.25, 8.44, 0.49], [5.71, 0.33, 9.33], [9.79, 10.07, 2.51], [2.1, 3.46, 6.45], [3.17, 3.03, 4.36], [1.66, 9.87, 2.57], [0.37, 4.35, 3.43], [3.44, 5.65, 3.89], [0.63, 0.74, 8.07], [5.33, 9.72, 6.06]], "Ta": [[8.97, 2.74, 7.54], [4.19, 5.4, 2.15], [9.49, 2.48, 4.12], [4.18, 1.79, 3.03], [6.27, 8.72, 4.71], [3.17, 4.75, 5.54]], "Ti": [[8.19, 9.65, 1.55], [2.51, 9.19, 4.16], [8.97, 2.72, 0.61], [7.3, 5.4, 3.85], [0.38, 8.44, 2.18], [2.94, 7.63, 7.64], [5.68, 9.09, 9.39], [8.63, 8.62, 7.49], [0.8, 4.58, 1.68], [0.18, 6.21, 4.04], [6.29, 4.34, 9.97], [0.64, 7.6, 9.45], [9.63, 9.71, 4.78], [10.26, 5.89, 6.81], [6.05, 3.5, 7.03], [3.09, 2.57, 0.15], [5.08, 8.93, 1.81], [9.84, 0.4, 9.22], [1.38, 10.06, 6.93], [4.59, 0.8, 5.84], [1.83, 2.0, 5.36], [0.89, 1.05, 1.98], [2.35, 10.04, 10.32], [8.83, 6.25, 0.84], [3.59, 5.3, 9.16], [6.18, 1.36, 0.19]]}}, "density": {"method": "The volume that VASP's r²SCAN+rVV10 gave after the learned potential's quench.", "known_error": "It was 4% from the measured density (root mean square) in 45 oxide glasses and dense films.", "g_per_cm3": 4.82}, "thermal_conductivity": {"method": "Calculated by the harmonic theory of Allen and Feldman, in r²SCAN+rVV10 without spin, by our plane-wave PAW DFT code. That relaxed the cell's atoms again at its volume, to 0.003 eV/Å, and found its force constants by perturbation theory, at 500 eV and Γ. They were interpolated to 4×4×4 wavevectors, with the long-ranged forces of the Born charges. A mode's diffusivity sums its couplings to the others by the heat flux, and we gave that sum's delta function a Gaussian's standard deviation of 1.2 meV, which is four spacings of the lower half of the modes. The modes have Bose–Einstein statistics, and the structure is frozen at every temperature. Anharmonicity, the long free paths of sound waves, any electrons' heat and a film's interfaces are left out.", "known_error": "It usually reads low, and it failed its check on films. For about 55 bulk oxide glasses at room temperature, it gave a median 0.8 of the measured value, and 0.65 to 1.1 for eight in ten. About a quarter of those were measured as diffusivities, which we multiplied by our own heat capacities. For 19 oxide and nitride films the median was 0.8 too, but that range was 0.5 to 1.6, and it predicted the changes between one laboratory's films no better than assuming none. In–Zn and In–Ga–Zn oxides read 0.45 to 0.75, and no oxide of Hf or Zr could be checked. Other temperatures are nearly unchecked, and the cold values can be much lower still, as Si₃N₄'s was at 100 K.", "at_300_k_w_per_m_k": 0.973, "along_x_y_and_z_at_300_k_w_per_m_k": [0.963, 0.989, 0.965], "by_temperature_w_per_m_k": {"100 K": 0.433, "150 K": 0.633, "200 K": 0.783, "250 K": 0.893, "300 K": 0.973, "400 K": 1.08, "500 K": 1.13, "600 K": 1.17}}, "dielectric_response": {"method": "Perturbation theory in r²SCAN+rVV10 by our DFT code, on a shifted 2×2×2 mesh, with the ions' part from the harmonic modes at Γ. One soft mode can dominate that part in a cell.", "known_error": "These weren't themselves checked against measurements. In 356 oxide cells both constants were a median 2% above those of a method in VASP, whose static constant erred by about 25% against measured oxides. That one was 1.6 to 1.8 times too high for five of nine films with much La or Zr, and only 0.4 to 0.6 of the four highest measured constants, those of Nb₂O₅, SrTa₂O₆, LaLuO₃ and a bismuth borate.", "electronic_dielectric_constant": 5.3, "static_dielectric_constant": 27.4, "mean_born_charges_e": {"O": -2.64, "Ta": 6.64, "Ti": 5.26}}, "notes_on_the_results": {"remarks": ["One melt gave no relaxation. The relaxation stalled."]}, "run_times": ["r²SCAN+rVV10 relaxation, perturbation theory with a field and Allen–Feldman sums in our DFT code (99 atoms): 565 s on 16 vCPUs (AMD EPYC)."]}